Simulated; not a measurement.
{"molecule": "Mo(C2H4)(CO)", "what": "The cross section and rate for the ionisation of carbonyl(ethylene)molybdenum by electrons, with its polarisability, in the gas", "formula": "C3H4MoO", "ligands": {"C2H4": "ethylene", "CO": "carbonyl"}, "about": "Each species is calculated as one molecule in vacuum, in its lowest form found. Molecules are chosen to fill series, and some have never been made.", "series": ["The ions of M(C2H4)(CO), in the gas", "The ions of Mo(CO)L (L neutral), in the gas", "The ions of Mo(C2H4)(CO)ₙ, in the gas"], "method": {"structure": "The lowest form found of the neutral, a quintet, from starts that the learned potential OrbMol-v2 proposed. It was relaxed in ωB97X-D3(BJ), in PySCF.", "cross_section": "The binary-encounter-Bethe (BEB) model of Kim and Rudd (Phys. Rev. A 50, 3954), a formula with no fitted constant, on the binding and kinetic energies of Hartree–Fock orbitals from PySCF 2.15.1. Those are in def2-TZVP. The level with the largest share (88%) of the orbital that ωB97X-D3(BJ)'s ion lacks is moved to ωB97M-V's vertical ionisation energy, as is any that lies above that, and the others keep Hartree–Fock's energies, which are often too deep. The rates depend strongly on those levels, so they're rougher than the peak. It's the total over all the ions that a collision gives, but leaves out excitation followed by autoionisation. Orbitals of like energies are listed together. Atoms beyond Ne have that basis uncontracted, and SBKJC core potentials, after Huo and Kim (Chem. Phys. Lett. 319, 576). Ionisation from those cores is left out.", "on_G₀W₀'s_levels": "The same sum, on ωB97X-D3(BJ)'s orbitals in that basis, with their binding energies from PySCF's G₀W₀ (density-fitted, by analytic continuation), and with no level moved. Each estimates a band of the photoelectron spectrum, without spin–orbit coupling, though beyond about 20 eV a real band often breaks up into satellites. Levels that DFT puts deeper than 40 eV only keep DFT's energies, and are marked so. A level's make-up is Löwdin's, in the free atoms' orbitals. Each spin has levels of its own, which only roughly stand for the ion's multiplets.", "dipole_and_polarisability": "ωB97M-V without its VV10 term, in PySCF, with all electrons in x2c-TZVPPall and diffuse functions. The polarisability is the electronic part alone, from the dipole in small static fields."}, "checks_against_measurements": ["On 1 measured peak cross section of a transition metal's compound, BEB on Hartree–Fock's levels is off by 0.30 Å² (2.0%), but that is too few to judge. BEB on G₀W₀'s levels is off by 9.7%.", "The rates, and the cross sections away from the peak, aren't checked.", "On 23 measured first photoelectron bands of transition metals' compounds (mostly closed shells), G₀W₀ is off by a mean of 0.25 eV (2.6%) and at most 0.7 eV, which passes the limit of 5% that was set beforehand. Their deeper levels aren't checked.", "On 16 measured polarisabilities (of hydrides, halides, three metallocenes and OsO4), ωB97M-V is off by a mean of 0.31 Å³ (3.6%), which passes the limit of 6% that was set beforehand, as do its trends. It had no case like this one, so this counts as unchecked."], "doubts": ["Some of these results are doubtful; see the notes after them."], "vertical_ionisation_energy_eV": {"ωB97M-V": 6.79, "PBE0-D3(BJ)": 7.14, "r²SCAN-D4": 7.38, "B2GP-PLYP-D3(BJ)": 6.97, "CCSD(T)": 7.08}, "Hartree–Fock_orbitals_[binding_eV,kinetic_eV,electrons]": [[7.3, 34.0, 1], [7.9, 29.7, 1, "moved to the ionisation energy"], [9.4, 43.0, 2], [9.5, 46.8, 1], [9.8, 51.7, 1], [10.1, 44.5, 1], [11.5, 31.5, 1], [13.2, 27.8, 2], [15.0, 33.2, 2], [16.5, 24.4, 2], [17.4, 45.9, 1], [17.5, 51.8, 2], [18.0, 44.9, 1], [18.4, 54.8, 2], [20.7, 32.6, 1], [21.6, 33.8, 1], [22.5, 70.3, 2], [26.8, 37.7, 1], [27.4, 38.8, 1], [41.7, 78.1, 2], [44.9, 51.1, 2], [46.1, 49.2, 1], [52.0, 49.1, 3], [77.3, 33.0, 1], [82.4, 32.2, 1], [306.3, 436.0, 6], [562.8, 794.4, 2]], "BEB_cross_section_Å²": {"8 eV": 0.309, "10 eV": 1.05, "12 eV": 2.17, "15 eV": 3.86, "20 eV": 6.58, "30 eV": 10.5, "50 eV": 13.5, "70 eV": 14.1, "100 eV": 13.7, "200 eV": 10.9, "500 eV": 6.43, "1000 eV": 3.91}, "its_peak": {"eV": 72, "Å²": 14.1}, "BEB_rate_coefficient_for_Maxwellian_electrons_m³_per_s": {"kT = 2 eV": {"value": 1.3e-15, "with_the_methods'_highest_and_lowest_ionisation_energies": [1e-15, 1.3e-15]}, "kT = 3 eV": {"value": 6.4e-15, "with_the_methods'_highest_and_lowest_ionisation_energies": [5.7e-15, 6.4e-15]}, "kT = 5 eV": {"value": 2.9e-14, "with_the_methods'_highest_and_lowest_ionisation_energies": [2.7e-14, 2.9e-14]}, "kT = 10 eV": {"value": 1.2e-13, "with_the_methods'_highest_and_lowest_ionisation_energies": [1.1e-13, 1.2e-13]}}, "on_G₀W₀'s_levels": {"G₀W₀_levels_[binding_eV,kinetic_eV,electrons,make-up]": [[7.0, 39.4, 1, "54% Mo 4d, 39% C 2p"], [7.1, 34.5, 1, "58% Mo 4d, 34% Mo 5s"], [7.7, 49.6, 2, "94% Mo 4d"], [7.9, 45.7, 2, "73% Mo 4d"], [10.1, 32.6, 2, "87% C 2p"], [12.6, 28.4, 2, "50% C 2p, 46% H 1s"], [13.9, 35.2, 2, "67% C 2p, 20% H 1s"], [14.9, 44.6, 1, "32% C 2p, 27% C 2s"], [15.4, 45.8, 1, "29% C 2p, 25% C 2s"], [15.5, 25.2, 2, "64% C 2p, 28% H 1s"], [16.0, 53.9, 3, "68% O 2p, 29% C 2p"], [16.2, 54.4, 1, "68% O 2p, 28% C 2p"], [19.0, 34.2, 1, "36% H 1s, 35% C 2s"], [19.0, 34.4, 1, "36% C 2s, 36% H 1s"], [19.1, 69.9, 2, "55% O 2p, 20% O 2s"], [23.5, 39.2, 2, "62% C 2s, 22% H 1s"], [35.1, 79.2, 2, "58% O 2s"], [42.2, 50.2, 3, "98% Mo 4p", "DFT's"], [44.9, 49.6, 3, "98% Mo 4p", "DFT's"], [69.5, 33.1, 1, "97% Mo 4s", "DFT's"], [71.7, 32.9, 1, "97% Mo 4s", "DFT's"], [280.4, 435.4, 6, "99% C 1s", "DFT's"], [525.6, 793.7, 2, "100% O 1s", "DFT's"]], "BEB_cross_section_Å²": {"8 eV": 0.339, "10 eV": 1.64, "12 eV": 3.06, "15 eV": 5.07, "20 eV": 8.41, "30 eV": 12.9, "50 eV": 16.1, "70 eV": 16.6, "100 eV": 15.9, "200 eV": 12.5, "500 eV": 7.34, "1000 eV": 4.44}, "its_peak": {"eV": 68, "Å²": 16.6}, "BEB_rate_coefficient_for_Maxwellian_electrons_m³_per_s": {"kT = 2 eV": 1.7e-15, "kT = 3 eV": 8.6e-15, "kT = 5 eV": 3.8e-14, "kT = 10 eV": 1.5e-13}, "agreement": "Its first level, at 6.95 eV, is 2% above ωB97M-V's vertical ionisation energy without its spin–orbit shift. Its peak is 17% above that on Hartree–Fock's levels, and its rate at kT = 3 eV is 36% above theirs."}, "in_ωB97M-V": {"dipole_moment_D": 0.3, "mean_polarisability_Å³": 16.2}, "atoms_in_ωB97X-D3(BJ)_Å": "Mo 0.000 0.000 0.000; C 1.522 0.964 1.264; C 2.176 0.207 0.260; H 1.469 2.047 1.182; H 1.476 0.590 2.284; H 2.626 0.709 -0.594; H 2.633 -0.748 0.509; C -1.883 -0.611 -0.751; O -2.894 -0.944 -1.150", "notes_on_the_results": {"doubts": ["The methods disagree on the spin of Mo(C2H4)(CO): the singlet is lower in B2GP-PLYP-D3(BJ), by up to 0.19 eV. The relaxed Mo(C2H4)(CO) is taken as the quintet in every method."]}, "run_times": ["ωB97X-D3(BJ) relaxations of a neutral species, with its vibrations, and its single points in four functionals and with spin–orbit coupling, and its ions at that structure, its Hartree–Fock orbitals and its dipole in small fields, in PySCF (9 atoms): 1,888 s on 4 vCPUs (Intel Xeon).", "ωB97X-D3(BJ) single points of a neutral and its cation, with the neutral's Hartree–Fock orbitals and G0W0 levels, in PySCF (9 atoms): 94 s on 4 vCPUs (Intel Xeon)."]}